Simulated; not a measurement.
{"formula": "TlCrSnS4", "space_group": "Pm", "property": "magnetocrystalline anisotropy and orbital moments", "method": {"name": "r²SCAN with spin–orbit coupling, in the projected form, by second variation", "program": "dft", "known_error": "On insulators with first-row d³ or high-spin d⁵ ions in our tests, it missed the measured anisotropy by up to 0.35 meV per magnetic atom. On eight of those in the DFT code, second variation missed by up to 0.13 meV, which was half of that crystal's measured value, and gave the wrong sign for one with a tiny anisotropy. r²SCAN has no unique form for spins that can tilt. On 60 random magnets with small cells, in the DFT code but with older PAW data and coarser k-meshes, the spin–orbit part in its multicollinear form, which we trust less, differed from the projected form's by a median of 21%, and had the other sign for 6. In the projected form, second variation came within 10% of self-consistent runs for 56 of the 58 of those that had both."}, "notes": ["With so heavy an element, second variation can be a third off a self-consistent result.", "The anisotropy is for 0 K, and includes the dipolar energy. We haven't tested the orbital moments against measurements.", "An element's sites are numbered as they come in the structure.", "The remaining notes are on the crystal's structure and ground state.", "Without a U, the gap in r²SCAN+rVV10 of a compound with moments on an open d shell can be several times too narrow.", "r²SCAN+rVV10 can choose the wrong magnetic order, or give one to a crystal that really has none."], "structure": {"cell": {"a": 6.209, "b": 3.627, "c": 7.841, "beta": 106.19}, "sites": [["Tl", "1a", 0, 0, 0], ["Cr", "1a", 0.15, 0, 0.5084], ["Sn", "1b", 0.6511, 0.5, 0.505], ["S", "1a", 0.5353, 0, 0.6933], ["S", "1a", 0.7659, 0, 0.3182], ["S", "1b", 0.0616, 0.5, 0.685], ["S", "1b", 0.2409, 0.5, 0.331]], "relaxed_in": "r²SCAN+rVV10", "starting_structure": "a calculated one, made by putting other elements into a structure from the Materials Project or the Crystallography Open Database and relaxing it with the learned potential PET-OMat"}, "values": {"anisotropy_constant_MJ_per_m3": 0.018, "anisotropy_energy_meV_per_magnetic_atom": 0.019, "easy_axis": "a", "hard_axis": "[103]", "direction_is_clear_of_the_known_error": false, "orbital_moments_μB": {"spins along a": {"Cr": -0.019}, "spins along b": {"Cr": -0.017}}}, "ground_state": {"method": "r²SCAN+rVV10", "program": "dft", "energy_above_hull_meV_per_atom": 0, "magnetic_order": "antiferromagnetic"}, "notes_on_the_results": {"notes": ["In the calculated order, spins are parallel out to 3.63 Å, and opposed in all of the Cr–Cr pairs at 6.21 Å and in all at 7.19 Å. The real crystal's pattern can be another.", "Spin–orbit coupling is added to the collinear state by second variation. In r²SCAN the spin moments within atomic spheres are Cr ±2.75, S1 ±0.03, S2 ±0.04, S3 ±0.06, S4 ±0.06 μB. Without spin–orbit coupling, and on a rough k-mesh, the gap is about 0.9 eV.", "The easiest direction comes out as a. Spins along b cost 0.0193 meV per magnetic atom more, and along [103], the hardest, 0.0456. The barrier between the first two is K = 0.0182 MJ/m³, to within about 0.0001 from the k-points and their smearing. K is less than semilocal functionals usually miss by in an insulator, so which direction is easier isn't settled.", "In meV per magnetic atom, the energy along b less that along a is made of +0.060 from spin–orbit coupling in second variation and −0.041 from the dipolar fields between the atoms (without a sample's shape). Half the change in each element's spin–orbit energy is Tl +0.014, Cr +0.046, Sn −0.005, S +0.006. That splits what two elements cause together equally between them, and would add up to the first part if second order were exact.", "Orbital moments are means over a site's atoms, projected on orthogonalised (Löwdin) atomic orbitals, in second variation, and positive where parallel to the atom's spin.", "The dipolar part is summed over the spin density of the run without spin–orbit coupling. It leaves out each atom's field on itself, taking an atom to be all the points that lie nearest to it. With touching spheres as the atoms, it would be −0.039 meV per magnetic atom, in place of −0.041.", "In its projected form, r²SCAN sees the spin density only along the direction that is being tested, so a tilt of the spins away from that direction has no exchange field.", "The finest k-mesh has 384 points, with a smearing of 0.05 eV. The directions are compared by their free energies at that smearing. The PAW data and the cutoff, of 528 eV, are the defaults of the DFT code."]}, "run_times": {"this_property": ["r²SCAN single point (14 atoms, 48 k-points, spin-polarised): 29 s on 4 vCPUs (Intel Xeon).", "NumPy and SciPy, dipolar sum over the spin density: 12 s on 4 vCPUs (Intel Xeon).", "r²SCAN single point with force-theorem magnetic anisotropy, continued from the converged state, 2 runs (14 atoms, 48 k-points, spin-polarised): 70 s and 4.2 min (384-point k-mesh for the non-self-consistent bands) on 4 vCPUs (Intel Xeon).", "Together these used 24 vCPU-minutes."]}}